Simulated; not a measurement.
{"title": "First ligand exchange, on zinc-blende ZnS(110), with one H₂S for each top Zn, a third of them split into SH and H: Si₂Cl₆ binds at S–H and loses Cl as HCl", "sort": "first ligand exchange", "process": "Steps of this sort occur in a precursor's half-cycle of atomic layer deposition. These molecules and this surface are one of many combinations that were calculated for comparison, and need not be a working process.", "equation": "S–H* + Si₂Cl₆ → S–Si(SiCl₃)Cl₂* + HCl", "notation": "A star marks what is bound to the surface. SiCl₃ is trichlorosilyl.", "surface": "zinc-blende ZnS(110), with one H₂S for each top Zn, a third of them split into SH and H", "molecules": ["Si₂Cl₆, hexachlorodisilane (HCDS)", "HCl, hydrogen chloride"], "series": [{"series": "on several surfaces: Si₂Cl₆ binds at X–H and loses Cl as HCl", "what_changes": "the surface", "here": "zinc-blende ZnS(110), with one H₂S for each top Zn, a third of them split into SH and H"}], "method": {"slab": "The slab was cut from the bulk crystal, with 5 atomic layers and a bare, relaxed back. The lowest 2 are held. The top's arrangement is the lowest in DFT of several that annealing with the learned potential PET-MAD-S proposed. The cell has r²SCAN+rVV10's own lattice constants. Its whole H₂S molecules would probably leave at the temperatures of deposition. For this record DFT relaxed all but the 24 held atoms of the slab's 78 (Zn₃₀H₁₂S₃₆), in a periodic cell of 11.39 by 10.74 Å at 90° (1.22 nm²) that is 27.5 Å high.", "dft": "Plane-wave PAW DFT in our DFT code, with a cutoff of 510 eV (around which the plane waves fade out), a 2×2 mesh of k-points shifted from Γ by 0.5 and 0.5 of a step, Gaussian smearing of 0.01 eV and a dipole correction. Each gas is one molecule in a box, at the same cutoff. Structures were converged on r²SCAN+rVV10's own forces, to 0.03 eV/Å unless a doubt says otherwise, by our optimiser, in which a learned potential only chooses the next point. Each energy is then a single point with a search for lower electronic states, magnetic ones included. The values in HSE06-D3(BJ), rev-vdW-DF2, RPBE and ωB97M-V are such single points on r²SCAN+rVV10's structures, and not those methods' own minima or saddles. RPBE has no dispersion term, so can put a state that dispersion binds, as it does a large adsorbed molecule, far too high.", "search": "Paths were searched with the potential PET-MAD (PET-MAD-S 1.6, learned from r²SCAN without spin), with D3(BJ) added. From 8 choices of reacting atoms it relaxed 224 poses with the bonds half made, tried to climb from 39 of them to saddles, and drove the bonds from 20 other starts, and found 37 paths, repeats included. The choices were of these sorts: at an SH₂ bonded to one Zn, with that group's own hydrogen; at an SH bonded to one Zn, with that group's own hydrogen; at an SH bonded to three Zn, with that group's own hydrogen; at an S atom bonded to three Zn, with the proton of a neighbour, an SH₂ bonded to one Zn. A second learned potential made 176 further searches for saddles and relaxed 200 poses of the adsorbed gas. The path that is given began as the second potential's proposal. 6 of the lowest paths were then tried in DFT. The record gives one that runs downhill from the gas if there is one, and otherwise the lowest, preferring those without side reactions. Each saddle has a negative curvature in DFT, and was followed down on both sides. A lower path, or another reaction altogether, may exist. Any barrier between the gas and the path's start wasn't searched for in DFT.", "zero_point_terms": "They are harmonic, from the vibrations of 11 atoms at and around the reacting bonds, with all the others held. Each is for r²SCAN+rVV10's own states, and needn't suit a method whose value is between others.", "warnings": "The optimiser's points go through the program's interface for dynamics, which can warn of a trajectory's energy whenever the search jumps to an unrelated structure. A real change of electronic state at a given structure shows against its single point, and is then listed as a doubt."}, "known_errors": ["This sort of step missed our check against measurements. Against 4 measured apparent activation energies, of silanes with silica's OH and of water with Al–CH₃, with zero-point terms added, r²SCAN+rVV10 was off by 0.27 eV on average (31% of their mean size), and too low in 2. On the same structures the error was 0.26 eV (30%) in HSE06-D3(BJ), 0.28 eV (33%) in rev-vdW-DF2, 0.48 eV (56%) in RPBE. Of 5 differences over 0.3 eV between those cases, r²SCAN+rVV10 had the right sign in 3, and was off by 0.45 eV (55%) on average. One reference was measured in supercritical CO₂, and one is our slope through two measured rates. No barrier of a metal precursor, or on a nitride, was checked. As a rough test of energies, one molecule's ligand exchanges in r²SCAN+rVV10 released this share of a whole cycle's measured heat, which includes the film's condensation: 72% for Al₂O₃.", "In 97 random steps of this kind, searched with one potential, a second search with twice the tries found a path more than 0.1 eV lower, or one with no barrier, in 16, where barriers averaged 0.9 eV. Three slower ones hadn't ended, and neither search can find a mechanism that wasn't among its routes.", "On our structures, mostly of non-metals, VASP's single points repeated 133 of r²SCAN+rVV10's barriers to 0.008 eV on average (1% of their mean size), and 159 reaction energies to 0.012 eV (1%). A finer k-mesh moved such values by under 0.01 eV on average (under 1%), and by 0.17 eV at most.", "Energies are electronic ones, extrapolated to no smearing, with no zero-point, thermal or entropy terms and no spin–orbit coupling. They hold for this slab and coverage, and the slab's size wasn't varied for this case."], "reacting_bonds": {"site_and_mechanism": "at an SH bonded to one Zn, with that group's own hydrogen", "bonds_to_form": ["H64–Cl84", "Si79–S63"], "bonds_to_break": ["S63–H64", "Si79–Cl84"]}, "outcome": "Two saddles were found on the path.", "values": [{"quantity": "barrier", "definition": "The energy of saddle 1 less that of the adsorbed complex. It's the path's largest rise from a minimum to a later saddle. The path itself starts 0.05 eV above the latter, and no barrier between those two was calculated.", "eV": {"r²SCAN+rVV10": 0.7, "HSE06-D3(BJ)": 0.6, "rev-vdW-DF2": 0.61, "RPBE": 0.95, "ωB97M-V": 0.68}, "agreement": "The slab's 4 methods with dispersion span 0.10 eV, or 14% of r²SCAN+rVV10's value.", "zero_point_term_to_add_eV": {"r²SCAN+rVV10": 0.0}}, {"quantity": "saddle's energy from the gas", "definition": "The energy of saddle 1 less that of the reactants apart. It's negative where the saddle lies below the gas's level.", "eV": {"r²SCAN+rVV10": 0.21, "HSE06-D3(BJ)": -0.03, "rev-vdW-DF2": 0.18, "RPBE": 1.43, "ωB97M-V": 0.08}, "agreement": "The slab's 4 methods with dispersion lie on both sides of zero, and span 0.24 eV, or 114% of r²SCAN+rVV10's value. RPBE, without dispersion, has the same sign as r²SCAN+rVV10.", "zero_point_term_to_add_eV": {"r²SCAN+rVV10": 0.02}}, {"quantity": "reverse barrier", "definition": "The energy of saddle 1 less that of the path's end. It's the largest such rise on the way back from the path's end.", "eV": {"r²SCAN+rVV10": 0.61, "HSE06-D3(BJ)": 0.62, "rev-vdW-DF2": 0.55, "RPBE": 0.61, "ωB97M-V": 0.67}, "agreement": "The slab's 4 methods with dispersion span 0.12 eV, or 20% of r²SCAN+rVV10's value.", "zero_point_term_to_add_eV": {"r²SCAN+rVV10": 0.03}}, {"quantity": "largest rise", "definition": "Each method's own largest rise from one state to a later one, between the reactants and the products, among the states that it calculated. In r²SCAN+rVV10 it's from the adsorbed complex to saddle 1.", "eV": {"r²SCAN+rVV10": 0.7, "HSE06-D3(BJ)": 0.6, "rev-vdW-DF2": 0.61, "RPBE": 1.43, "ωB97M-V": 0.68}, "agreement": "The slab's 4 methods with dispersion span 0.10 eV, or 14% of r²SCAN+rVV10's value.", "zero_point_term_to_add_eV": {"r²SCAN+rVV10": 0.0}}, {"quantity": "adsorption energy", "definition": "The energy of the adsorbed complex less that of the reactants apart. It's negative where the gas binds, before it reacts. Only places near the reacting sites were searched.", "eV": {"r²SCAN+rVV10": -0.49, "HSE06-D3(BJ)": -0.63, "rev-vdW-DF2": -0.43, "RPBE": 0.48, "ωB97M-V": -0.6}, "agreement": "The slab's 4 methods with dispersion agree on the sign, and span 0.20 eV, or 41% of r²SCAN+rVV10's value. RPBE, without dispersion, has the opposite sign to r²SCAN+rVV10.", "zero_point_term_to_add_eV": {"r²SCAN+rVV10": 0.01}}, {"quantity": "reaction energy", "definition": "The energy of the products apart less that of the reactants apart. It's negative where the step releases energy. The surface after was relaxed from this path's end, and may not be in its lowest form.", "eV": {"r²SCAN+rVV10": -0.08, "HSE06-D3(BJ)": -0.33, "rev-vdW-DF2": -0.09, "RPBE": 0.61, "ωB97M-V": -0.28}, "agreement": "The slab's 4 methods with dispersion agree on the sign, and span 0.25 eV. RPBE, without dispersion, has the opposite sign to r²SCAN+rVV10.", "zero_point_term_to_add_eV": {"r²SCAN+rVV10": -0.05}}, {"quantity": "reaction energy to the lowest product found", "definition": "The same equation's energy, to the lowest product of a separate search over sites and conformers, which a learned potential proposed and DFT relaxed. No path to that product was calculated. This case's series take this value. Its route or site, before it relaxed: at an SH bonded to one Zn, with that group's own hydrogen. In it S63 is bonded to Si79 and Zn50; Si79 is bonded to Cl84, S63, Cl86 and Si81.", "eV": {"r²SCAN+rVV10": -0.23, "HSE06-D3(BJ)": -0.5, "rev-vdW-DF2": -0.25, "RPBE": 0.42, "ωB97M-V": -0.42}, "agreement": "The slab's 4 methods with dispersion agree on the sign, and span 0.27 eV, or 117% of r²SCAN+rVV10's value. RPBE, without dispersion, has the opposite sign to r²SCAN+rVV10."}, {"quantity": "reaction energy before anything leaves", "definition": "The energy of the path's end less that of the reactants apart.", "eV": {"r²SCAN+rVV10": -0.4, "HSE06-D3(BJ)": -0.66, "rev-vdW-DF2": -0.37, "RPBE": 0.82, "ωB97M-V": -0.59}, "agreement": "The slab's 4 methods with dispersion agree on the sign, and span 0.29 eV, or 72% of r²SCAN+rVV10's value. RPBE, without dispersion, has the opposite sign to r²SCAN+rVV10.", "zero_point_term_to_add_eV": {"r²SCAN+rVV10": -0.01}}, {"quantity": "desorption energy of what leaves", "definition": "The energy of the products apart less that of the path's end. It includes the surface's relaxation afterwards, and no barrier to it was searched for.", "eV": {"r²SCAN+rVV10": 0.32, "HSE06-D3(BJ)": 0.33, "rev-vdW-DF2": 0.28, "RPBE": -0.2, "ωB97M-V": 0.31}, "agreement": "The slab's 4 methods with dispersion agree on the sign, and span 0.05 eV, or 16% of r²SCAN+rVV10's value. RPBE, without dispersion, has the opposite sign to r²SCAN+rVV10.", "zero_point_term_to_add_eV": {"r²SCAN+rVV10": -0.04}}], "rate_constants": {"about": "log₁₀ of rates in s⁻¹ over one saddle at one site, by harmonic transition-state theory. Each takes its method's energies, and r²SCAN+rVV10's quantum vibrations of the atoms that the zero-point terms cover, with those under 50 cm⁻¹ raised to that. The spread is that of the methods with dispersion. It isn't the whole error, since tunnelling, other paths, anharmonic motion and the other atoms' entropy are left out. None is given where a barrier is too low for the theory, or from a molecule that the method binds by under 3kT. They haven't been checked against measurements, and aren't rates of growth or etching.", "tables": [{"of": "From the gas over saddle 1. It's for a free site and an ideal gas at 1 Torr, and holds while adsorbed molecules mostly desorb again. None is given where they would mostly fill the site.", "rates": [{"celsius": 100, "log10_per_second": {"r²SCAN+rVV10": -4.5, "HSE06-D3(BJ)": -1.2, "rev-vdW-DF2": -4.0, "RPBE": -21.0, "ωB97M-V": -2.7}, "spread_in_decades": 3.3}, {"celsius": 200, "log10_per_second": {"r²SCAN+rVV10": -3.7, "HSE06-D3(BJ)": -1.1, "rev-vdW-DF2": -3.3, "RPBE": -16.7, "ωB97M-V": -2.3}, "spread_in_decades": 2.6}, {"celsius": 300, "log10_per_second": {"r²SCAN+rVV10": -3.1, "HSE06-D3(BJ)": -1.0, "rev-vdW-DF2": -2.9, "RPBE": -13.9, "ωB97M-V": -2.0}, "spread_in_decades": 2.1}, {"celsius": 400, "log10_per_second": {"r²SCAN+rVV10": -2.7, "HSE06-D3(BJ)": -0.9, "rev-vdW-DF2": -2.5, "RPBE": -11.9, "ωB97M-V": -1.8}, "spread_in_decades": 1.8}]}, {"of": "From the adsorbed complex over saddle 1. The molecule can desorb instead, so this doesn't rank gases by how readily they react.", "rates": [{"celsius": 100, "log10_per_second": {"r²SCAN+rVV10": 2.2, "HSE06-D3(BJ)": 3.5, "rev-vdW-DF2": 3.4, "RPBE": null, "ωB97M-V": 2.4}, "spread_in_decades": 1.3}, {"celsius": 200, "log10_per_second": {"r²SCAN+rVV10": 4.2, "HSE06-D3(BJ)": 5.2, "rev-vdW-DF2": 5.1, "RPBE": null, "ωB97M-V": 4.3}, "spread_in_decades": 1.0}, {"celsius": 300, "log10_per_second": {"r²SCAN+rVV10": 5.5, "HSE06-D3(BJ)": 6.3, "rev-vdW-DF2": 6.3, "RPBE": null, "ωB97M-V": 5.6}, "spread_in_decades": 0.8}, {"celsius": 400, "log10_per_second": {"r²SCAN+rVV10": 6.4, "HSE06-D3(BJ)": 7.1, "rev-vdW-DF2": 7.0, "RPBE": null, "ωB97M-V": 6.5}, "spread_in_decades": 0.7}]}, {"of": "Backwards from the path's end over saddle 1. The molecule can desorb instead, so this doesn't rank gases by how readily they react.", "rates": [{"celsius": 100, "log10_per_second": {"r²SCAN+rVV10": 2.6, "HSE06-D3(BJ)": 2.5, "rev-vdW-DF2": 3.4, "RPBE": null, "ωB97M-V": 1.8}, "spread_in_decades": 1.6}, {"celsius": 200, "log10_per_second": {"r²SCAN+rVV10": 4.4, "HSE06-D3(BJ)": 4.3, "rev-vdW-DF2": 5.1, "RPBE": null, "ωB97M-V": 3.8}, "spread_in_decades": 1.3}, {"celsius": 300, "log10_per_second": {"r²SCAN+rVV10": 5.5, "HSE06-D3(BJ)": 5.5, "rev-vdW-DF2": 6.1, "RPBE": null, "ωB97M-V": 5.0}, "spread_in_decades": 1.1}, {"celsius": 400, "log10_per_second": {"r²SCAN+rVV10": 6.4, "HSE06-D3(BJ)": 6.3, "rev-vdW-DF2": 6.8, "RPBE": null, "ωB97M-V": 5.9}, "spread_in_decades": 0.9}]}]}, "notes": ["The search met a form of the surface 0.06 eV below the one that it began from, and energies count from the lower. A state that doesn't share that form may be too high by about as much.", "Where two minima follow each other on the path, the saddle between them wasn't located. They can differ in conformation or in bonding."], "states": {"about": "All of these are r²SCAN+rVV10's, unless a key names another method. An atom's number is its place in the cell, and a bonded neighbour is any atom within about 1.3 times the sum of the covalent radii, which at a saddle can be a mere contact. Energies count from the surface before the step, with any arriving gas far away. An imaginary wavenumber is from DFT's curvature along a direction that the optimiser's model gave, so its size is a lower limit. Stiff vibrations are the harmonic ones above 1300 cm⁻¹, of the atoms around the reacting bonds alone. Bader's charges are left out where their basins were doubtful, and on a slab with covalent bonds between like atoms, where their signs can mislead. Löwdin's are on another scale, and are too positive by the electrons that their orbitals miss, as their mean shows. A slab's gap and edges are those of the whole thin slab at its k-points, surface states and underside included, so they aren't the material's own. Those points omit Γ, so they can overstate even the slab's gap, and serve only to compare states. Where a molecule has no bound empty level, its LUMO is a state of its box. The dipole is the whole cell's, and is positive where its positive end is on top.", "in_order": [{"state": "the surface before the step", "is": "a minimum", "lengths_Å": {"S63–H64": 1.35}, "stiff_vibrations_per_cm": [2582], "bonded_neighbours_Å": {"S63": "H64 1.35, Zn50 2.27", "H64": "S63 1.35"}, "bader_charges_e": {"S63": -0.52, "H64": 0.0}, "loewdin_charges_e": {"S63": -0.61, "H64": 0.13, "mean of all atoms": 0.09}, "gap_eV": {"r²SCAN+rVV10": 3.68, "HSE06-D3(BJ)": 4.39}, "band_edges_from_the_vacuum_eV": {"r²SCAN+rVV10": {"highest_filled": -5.99, "lowest_empty": -2.3}, "HSE06-D3(BJ)": {"highest_filled": -6.45, "lowest_empty": -2.06}}, "dipole_e_Å": 0.36}, {"state": "the arriving gas", "is": "a molecule of Si₂Cl₆", "lengths_Å": {"Si79–Cl84": 2.03}, "bonded_neighbours_Å": {"Si79": "Cl85 2.03, Cl84 2.03, Cl86 2.03, Si81 2.33", "Cl84": "Si79 2.03"}, "bader_charges_e": {"Si79": 2.27, "Cl84": -0.76}, "loewdin_charges_e": {"Si79": 0.91, "Cl84": -0.2, "mean of all atoms": 0.08}, "homo_lumo_gap_eV": {"r²SCAN+rVV10": 6.07, "HSE06-D3(BJ)": 6.81}}, {"state": "the adsorbed complex", "is": "a minimum off the path, the lowest that was found with the gas whole, which may lie at another site", "energy_eV": -0.49, "lengths_Å": {"Si79–Cl84": 2.04, "Cl82–H62": 2.74, "Cl82–S67": 3.66}, "stiff_vibrations_per_cm": [2575], "bonded_neighbours_Å": {"H62": "S61 1.35", "S67": "H74 1.36, H68 1.38, Zn52 2.42", "Si79": "Cl85 2.03, Cl86 2.04, Cl84 2.04, Si81 2.36", "Cl82": "Si81 2.04", "Cl84": "Si79 2.04"}, "bader_charges_e": {"H62": -0.03, "S67": -0.14, "Si79": 2.28, "Cl82": -0.77, "Cl84": -0.77, "sum over the atoms from the gas": -0.02}, "loewdin_charges_e": {"H62": 0.14, "S67": -0.17, "Si79": 0.9, "Cl82": -0.21, "Cl84": -0.21, "mean of all atoms": 0.09}, "gap_eV": {"r²SCAN+rVV10": 3.68, "HSE06-D3(BJ)": 4.39}, "dipole_e_Å": 0.38}, {"state": "the path's start", "is": "a minimum", "energy_eV": -0.44, "lengths_Å": {"H64–Cl84": 3.94, "Si79–S63": 3.93, "S63–H64": 1.35, "Si79–Cl84": 2.03}}, {"state": "saddle 1", "is": "a saddle", "energy_eV": 0.21, "lengths_Å": {"H64–Cl84": 2.77, "Si79–S63": 2.39, "S63–H64": 1.36, "Si79–Cl84": 2.17}, "angles_deg": {"S63–H64–Cl84": 87, "Si79–Cl84–H64": 72, "H64–S63–Si79": 100, "Cl84–Si79–S63": 83}, "imaginary_wavenumber_per_cm": 36, "stiff_vibrations_per_cm": [2484], "bonded_neighbours_Å": {"S63": "H64 1.36, Zn50 2.35, Si79 2.39", "H64": "S63 1.36", "Si79": "Cl85 2.10, Cl84 2.17, Cl86 2.21, Si81 2.34, S63 2.39", "Cl84": "Si79 2.17"}, "bader_charges_e": {"S63": -0.62, "H64": 0.07, "Si79": 2.2, "Cl84": -0.76}, "loewdin_charges_e": {"S63": -0.37, "H64": 0.14, "Si79": 0.77, "Cl84": -0.32, "mean of all atoms": 0.09}, "gap_eV": {"r²SCAN+rVV10": 3.36, "HSE06-D3(BJ)": 4.09}, "dipole_e_Å": -0.08}, {"state": "intermediate 1", "is": "a minimum", "energy_eV": 0.06, "lengths_Å": {"H64–Cl84": 3.19, "Si79–S63": 2.23, "S63–H64": 1.37, "Si79–Cl84": 2.26}}, {"state": "intermediate 2", "is": "a minimum", "energy_eV": -0.01, "lengths_Å": {"H64–Cl84": 2.64, "Si79–S63": 2.18, "S63–H64": 1.34, "Si79–Cl84": 2.29}}, {"state": "saddle 2", "is": "a saddle", "energy_eV": 0.08, "lengths_Å": {"H64–Cl84": 2.33, "Si79–S63": 2.16, "S63–H64": 1.34, "Si79–Cl84": 2.85}, "angles_deg": {"S63–H64–Cl84": 120, "Si79–Cl84–H64": 62, "H64–S63–Si79": 98, "Cl84–Si79–S63": 79}, "imaginary_wavenumber_per_cm": 100, "stiff_vibrations_per_cm": [2643], "bonded_neighbours_Å": {"S63": "H64 1.34, Si79 2.16, Zn50 2.44", "H64": "S63 1.34", "Si79": "Cl85 2.04, Cl86 2.13, S63 2.16, Si81 2.35", "Cl84": "none"}, "bader_charges_e": {"S63": -0.72, "H64": 0.08, "Si79": 2.07, "Cl84": -0.68}, "loewdin_charges_e": {"S63": -0.25, "H64": 0.15, "Si79": 0.77, "Cl84": -0.53, "mean of all atoms": 0.09}, "gap_eV": {"r²SCAN+rVV10": 3.51, "HSE06-D3(BJ)": 4.25}, "dipole_e_Å": 0.1}, {"state": "the path's end", "is": "a minimum", "energy_eV": -0.4, "lengths_Å": {"H64–Cl84": 1.32, "Si79–S63": 2.08, "S63–H64": 2.19, "Si79–Cl84": 4.06}, "stiff_vibrations_per_cm": [2397], "bonded_neighbours_Å": {"S63": "Si79 2.08, Zn50 2.38", "H64": "Cl84 1.32", "Si79": "Cl85 2.06, Cl86 2.07, S63 2.08, Si81 2.34", "Cl84": "H64 1.32"}, "bader_charges_e": {"S63": -1.24, "H64": 0.33, "Si79": 2.24, "Cl84": -0.39}, "loewdin_charges_e": {"S63": -0.62, "H64": 0.22, "Si79": 0.77, "Cl84": -0.23, "mean of all atoms": 0.09}, "gap_eV": {"r²SCAN+rVV10": 3.68, "HSE06-D3(BJ)": 4.39}, "dipole_e_Å": 0.23}, {"state": "the surface after the step", "is": "a minimum", "lengths_Å": {"Si79–S63": 2.07}, "bonded_neighbours_Å": {"S63": "Si79 2.07, Zn50 2.34", "Si79": "Cl85 2.06, Cl86 2.08, S63 2.07, Si81 2.33"}, "loewdin_charges_e": {"S63": -0.63, "Si79": 0.78, "mean of all atoms": 0.09}, "gap_eV": {"r²SCAN+rVV10": 3.68, "HSE06-D3(BJ)": 4.39}, "band_edges_from_the_vacuum_eV": {"r²SCAN+rVV10": {"highest_filled": -6.08, "lowest_empty": -2.4}, "HSE06-D3(BJ)": {"highest_filled": -6.56, "lowest_empty": -2.17}}, "dipole_e_Å": 0.29}, {"state": "the leaving gas", "is": "a molecule of HCl", "lengths_Å": {"H64–Cl84": 1.28}, "stiff_vibrations_per_cm": [2969], "bonded_neighbours_Å": {"H64": "Cl84 1.28", "Cl84": "H64 1.28"}, "bader_charges_e": {"H64": 0.29, "Cl84": -0.29}, "loewdin_charges_e": {"H64": 0.28, "Cl84": -0.19, "mean of all atoms": 0.05}, "homo_lumo_gap_eV": {"r²SCAN+rVV10": 7.77, "HSE06-D3(BJ)": 8.29}}]}, "structures": {"about": "Positions in Å of the reacting groups and the atoms that hold them, with the vacuum along +z. The slab is periodic in its plane, so two bonded atoms may be printed a cell apart. The minima and saddles are r²SCAN+rVV10's.", "the path's start": "Zn50 3.51 5.44 13.83; S63 3.56 6.73 15.71; H64 4.28 7.76 15.19; Si79 4.93 5.39 19.14; Cl80 1.78 7.15 19.08; Si81 2.58 5.27 19.09; Cl82 1.93 4.20 17.49; Cl83 1.96 4.32 20.78; Cl84 5.61 7.29 18.87; Cl85 5.58 4.75 20.97; Cl86 5.74 4.14 17.74", "saddle 1": "Zn50 3.61 5.31 13.73; S63 3.55 6.78 15.57; H64 4.24 7.86 15.11; Si79 4.46 6.61 17.77; Cl80 1.19 7.34 19.19; Si81 2.53 5.84 18.86; Cl82 1.62 4.44 17.67; Cl83 3.02 4.97 20.63; Cl84 4.27 8.77 17.72; Cl85 6.06 6.75 19.11; Cl86 5.17 4.62 17.13", "saddle 2": "Zn50 3.57 5.21 13.59; S63 4.09 6.72 15.43; H64 3.37 7.84 15.25; Si79 3.85 6.53 17.56; Cl80 0.60 6.79 19.44; Si81 2.10 5.59 18.81; Cl82 1.33 4.10 17.64; Cl83 2.98 4.78 20.46; Cl84 2.08 8.69 17.00; Cl85 4.98 7.91 18.56; Cl86 5.09 4.79 17.59", "the path's end": "Zn50 3.57 5.33 13.80; S63 3.72 6.75 15.70; H64 2.82 8.41 16.80; Si79 4.19 5.82 17.50; Cl80 1.37 6.45 19.63; Si81 2.46 4.94 18.80; Cl82 1.22 3.80 17.65; Cl83 3.24 3.78 20.28; Cl84 2.17 9.34 17.47; Cl85 5.12 7.20 18.71; Cl86 5.55 4.27 17.28"}, "run_times": ["search for the step's paths with the learned potential PET-MAD and D3(BJ) (86 atoms): 3,636 s on 16 vCPUs (AMD EPYC).", "first guesses at the step's saddles with the learned potential PET-MAD and D3(BJ) (86 atoms): 443 s on 16 vCPUs (AMD EPYC).", "searches for saddles and their ends with a learned potential, and not DFT, 3 runs (86 atoms): 25 to 395 s each on one shared H100.", "turning groups about their bonds, with no energies: 3 s on 4 vCPUs (AMD EPYC).", "relaxations with a learned potential, and not DFT, 2 runs (84 to 86 atoms): 26 to 36 s each on one shared H100.", "checks of the proposed structures with the learned potential PET-MAD and D3(BJ), 2 runs (86 atoms): 37 to 973 s each on 8 vCPUs (AMD EPYC).", "r²SCAN+rVV10 relaxation in our DFT code, with the learned potential PET-MAD choosing the steps, 11 runs (78 to 86 atoms): 59 to 134 s each on 16 vCPUs (AMD EPYC, Intel Xeon).", "r²SCAN+rVV10 single point in our DFT code, with a search for lower electronic states, 17 runs (78 to 86 atoms): 87 to 472 s each on 16 vCPUs (AMD EPYC, Intel Xeon).", "r²SCAN+rVV10 relaxation of a molecule in our DFT code, with the learned potential PET-MAD choosing the steps, 2 runs (2 to 8 atoms): 21 to 34 s each on 8 vCPUs (AMD EPYC, Intel Xeon).", "r²SCAN+rVV10 single point of a molecule in our DFT code, with a search for lower electronic states, 2 runs (2 to 8 atoms): 29 to 38 s each on 8 vCPUs (AMD EPYC, AMD EPYC 9755).", "r²SCAN+rVV10 search for saddles and their ends in our DFT code, with the learned potential PET-MAD choosing the steps (86 atoms): 1,402 s on 16 vCPUs (AMD EPYC).", "search for the lowest product with the learned potential PET-MAD and D3(BJ) (86 atoms): 270 s on 16 vCPUs (AMD EPYC).", "rev-vdW-DF2 single point in our DFT code, with a search for lower electronic states, 2 runs (78 to 84 atoms): 72 to 174 s each on 16 vCPUs (AMD EPYC, Intel Xeon).", "RPBE single point in our DFT code, with a search for lower electronic states, 2 runs (78 to 84 atoms): 53 to 155 s each on 16 vCPUs (AMD EPYC, Intel Xeon).", "HSE06-D3(BJ) single point in our DFT code, with a search for lower electronic states (84 atoms): 554 s on 16 vCPUs (AMD EPYC).", "ωB97M-V single point in our DFT code, with a search for lower electronic states, 2 runs (78 to 84 atoms): 2,118 to 2,642 s each on 16 vCPUs (AMD EPYC, Intel Xeon).", "rev-vdW-DF2 single point of a molecule in our DFT code, with a search for lower electronic states, 2 runs (2 to 8 atoms): 17 s each on 8 vCPUs (AMD EPYC, AMD EPYC 9755).", "RPBE single point of a molecule in our DFT code, with a search for lower electronic states, 2 runs (2 to 8 atoms): 6 to 11 s each on 8 vCPUs (AMD EPYC, AMD EPYC 9755).", "HSE06-D3(BJ) single point of a molecule in our DFT code, with a search for lower electronic states (8 atoms): 14 s on one H200.", "ωB97M-V single point of a molecule in our DFT code, with a search for lower electronic states (8 atoms): 13 s on one H200.", "HSE06-D3(BJ) single point of a molecule in our DFT code, with a search for lower electronic states (2 atoms): 20 s on 8 vCPUs (AMD EPYC 9755).", "ωB97M-V single point of a molecule in our DFT code, with a search for lower electronic states (2 atoms): 45 s on 8 vCPUs (AMD EPYC 9755).", "HSE06-D3(BJ) single point in our DFT code, with a search for lower electronic states (78 atoms): 19 s on one H100.", "rev-vdW-DF2 single points on 5 structures in our DFT code, with a search for lower electronic states (86 atoms): 1,000 s on 16 vCPUs (Intel Xeon).", "RPBE single points on 5 structures in our DFT code, with a search for lower electronic states (86 atoms): 609 s on 16 vCPUs (Intel Xeon).", "HSE06-D3(BJ) single points on 5 structures in our DFT code, with a search for lower electronic states (86 atoms): 97 s on one H100.", "ωB97M-V single points on 5 structures in our DFT code, with a search for lower electronic states (86 atoms): 285 s on one H100.", "r²SCAN+rVV10 force constants by finite differences in our DFT code, 6 runs (78 to 86 atoms): 174 to 2,006 s each on 16 vCPUs (AMD EPYC, Intel Xeon, Intel Xeon Platinum 8488C).", "r²SCAN+rVV10 force constants by finite differences in our DFT code, 2 runs (2 to 8 atoms): 54 to 207 s each on 8 vCPUs (AMD EPYC, Intel Xeon)."]}